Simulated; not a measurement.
{"formula": "TiIrP", "space_group": "Pnma", "property": "relaxed structure and formation energy", "method": {"name": "r²SCAN", "program": "our DFT code", "known_error": "On compounds other than oxides and halides in our tests, it missed measured formation enthalpies by 0.06 eV per atom and volumes by 1.6% on average. Its competing phases and elements may have used any of our builds. Put on one zero, their energies agreed within 0.13 meV per atom in nine of ten, but about one magnetic run in fifty ended in another state."}, "notes": ["A learned potential took the relaxation's first steps, and DFT finished it. No distortion of lower symmetry was looked for, except any that an order of spins or orbitals brings, so the crystal may be unstable against one.", "The values with spin–orbit coupling rest on a further run, with no atom moved. All the others leave it out. In our tests on six compounds, our DFT code and VASP differed by 0.01 eV per atom on average in the coupling's effect on the formation energy.", "The hull is built from a list of measured and predicted phases of these elements, in the same method. Most of those were relaxed by a learned potential and then loosely by DFT, which in a few left the potential's cell as it was.", "In our tests the cohesive energies of 22 transition metals missed by 0.4 eV per atom on average, and a compound carries its elements' errors in proportion.", "The states at the Fermi level are averaged over about 0.1 eV.", "The formation energy is relative to ω-Ti (lower in r²SCAN than its usual form), fcc Ir and black P (measured enthalpies usually start from red P or else from white P, which lies higher).", "Our list of phases has no other structure of this formula, so none was compared."], "structure": {"cell": {"a": 6.268, "b": 3.716, "c": 7.133}, "sites": [["Ti", "4c", 0.0265, 0.25, 0.1728], ["Ir", "4c", 0.1458, 0.25, 0.566], ["P", "4c", 0.2565, 0.25, 0.8769]], "relaxed_in": "r²SCAN", "before_relaxation": {"source": "a calculated one, made by putting other elements into a structure from the Materials Project or the Crystallography Open Database and relaxing it with the learned potential PET-OMat", "space_group": "Pnma", "cell": {"a": 6.262, "b": 3.773, "c": 7.145}, "sites": [["Ti", "4c", 0.0279, 0.25, 0.1735], ["Ir", "4c", 0.1511, 0.25, 0.5603], ["P", "4c", 0.255, 0.25, 0.8751]]}}, "values": {"formation_energy_eV_per_atom": -1.133, "energy_above_hull_meV_per_atom": 0, "cohesive_energy_eV_per_atom": 6.2, "band_gap_eV": 0.0, "states_at_fermi_level_per_eV_per_atom": 0.2, "unenhanced_sommerfeld_coefficient_mJ_per_K2_per_mol_of_atoms": 0.46, "density_g_per_cm3": 10.84, "volume_Å3_per_atom": 13.84, "magnetic_order": "none", "formation_energy_with_spin_orbit_eV_per_atom": -1.119, "band_gap_with_spin_orbit_eV": 0.0, "states_at_fermi_level_with_spin_orbit_per_eV_per_atom": 0.2, "dimensions_of_bonding": 3, "is_polar": false, "nearest_neighbours_Å": {"Ir–P": 2.32, "Ti–P": 2.56}, "neighbours": {"Ti": "5 P (1 at 2.56, 2 at 2.59 and 2 at 2.72 Å), 6 Ir at 2.84 to 2.93 Å and 4 Ti (2 at 3.11 and 2 at 3.32 Å)", "Ir": "4 P (1 at 2.32, 2 at 2.38 and 1 at 2.47 Å), 2 Ir at 2.77 Å and 6 Ti at 2.84 to 2.93 Å [IrP₄ tetrahedron, angles 98 to 118°]", "P": "4 Ir (1 at 2.32, 2 at 2.38 and 1 at 2.47 Å) and 5 Ti (1 at 2.56, 2 at 2.59 and 2 at 2.72 Å)"}, "lowest_mixture_of_other_formulas": [{"formula": "TiP", "space_group": "P6_3/mmc", "share_of_atoms": 0.476, "formation_energy_eV_per_atom": -1.314, "structure_is_from": "the Materials Project"}, {"formula": "TiIr3", "space_group": "Pm-3m", "share_of_atoms": 0.381, "formation_energy_eV_per_atom": -0.782, "structure_is_from": "the Materials Project"}, {"formula": "IrP2", "space_group": "P2_1/c", "share_of_atoms": 0.143, "formation_energy_eV_per_atom": -0.829, "structure_is_from": "the Materials Project"}], "energy_above_that_mixture_meV_per_atom": -91}, "notes_on_the_results": {"notes": ["Through its 5 P, Ti shares edges with 6 Ti and 6 Ir, and corners with 8 Ti (Ti–P–Ti 136 to 139°) and 8 Ir. Through its 4 P, Ir shares edges with 6 Ti and 2 Ir, and corners with 8 Ti and 8 Ir (Ir–P–Ir 103 to 128°).", "The relaxed crystal is itself among the listed phases, one built by analogy with a form of TiCoP.", "No lower state came from starting with parallel spins.", "It has no gap, as the valence and conduction bands overlap, by at least 0.40 eV.", "With spin–orbit coupling it has no gap, as the valence and conduction bands overlap by at least 0.36 eV. Without it there is none, as they overlap by at least 0.40 eV. The two overlaps come from different k-points, so a change in them needn't all be the coupling's."]}, "run_times": {"relaxation_and_ground_state": ["The learned potential PET-MAD, first guess at the structure, which DFT may not use (12 atoms): 19 s on 4 vCPUs (AMD EPYC).", "Our DFT code, r²SCAN single point, 5 runs (12 atoms): from 13 s (200 k-points, light settings) to 34 s (540 k-points) on 4 vCPUs (AMD EPYC), summing to 1.8 min.", "Our DFT code, r²SCAN relaxation (12 atoms, 224 k-points, 6 steps): 11 s on 16 vCPUs (AMD EPYC).", "Our DFT code, r²SCAN single point with band energies, 2 runs (12 atoms, 280 k-points): 12 s (bands at 246 k-points) and 22 s (bands at 742 k-points) on 16 vCPUs (AMD EPYC).", "Our DFT code, r²SCAN single point with band energies, 2 runs (12 atoms, 280 k-points): 15 s (bands at 17 k-points) and 15 s (bands at 10 k-points) on 4 vCPUs (AMD EPYC).", "Our DFT code, r²SCAN single point with density of states (12 atoms, 108 k-points, 864-point k-mesh for the density of states): 10 s on 16 vCPUs (AMD EPYC).", "Our DFT code, r²SCAN+SOC single point with density of states (12 atoms, 108 k-points, 864-point k-mesh for the density of states): 29 s on 16 vCPUs (AMD EPYC).", "Our DFT code, r²SCAN+SOC single point with band energies (12 atoms, 108 k-points, bands at 15 k-points): 14 s on 16 vCPUs (AMD EPYC).", "Together these used 36 vCPU-minutes."]}}